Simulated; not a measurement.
{"formula": "Na8Fe2O7", "space_group": "P2_1/c", "property": "effective masses", "method": {"name": "r²SCAN+U without spin–orbit coupling or phonons, as the bare bands' conductivity masses, averaged over each edge's carriers at 300 K", "program": "The DFT code and BoltzTraP2 26.3.1"}, "notes": ["A carrier's mass is the harmonic mean over directions.", "The distance to the next band is the least at one k-point, among the states within 0.1 eV of the edge.", "The moments are held in their order, which a real crystal may have lost at 300 K. Another order, even of nearly the same energy, can halve or double a heavy mass.", "Values are capped at 50 mₑ. A heavier mass is only rough, and the interpolation's noise can make it far too light.", "These masses can depend strongly on the U, and with the same U two codes differed by a quarter in one of our tests. Real carriers in such a crystal may hop as small polarons, which are left out.", "The remaining notes are on the crystal's structure and ground state.", "In our tests on oxides, the gap in r²SCAN with a U missed measured ones by 0.5 eV on average, and was about as often too wide as too narrow.", "r²SCAN+U can choose the wrong magnetic order, or give one to a crystal that really has none."], "caution": "Some of these results are doubtful; see the notes after them.", "values": {"electron_mass_mₑ": 0.56, "electron_masses_by_direction_mₑ": {"at 2° from a": 0.53, "along b": 0.56, "at 2° from the normal to the ab plane": 0.59}, "electron_density_of_states_mass_mₑ": 0.54, "effective_density_of_conduction_states_at_300_K_per_cm3": 1e+19, "distance_to_the_next_conduction_band_of_its_spin_eV": 0.36, "hole_mass_mₑ": 20, "hole_masses_by_direction_mₑ": {"along c": 8.0, "along b": 44, "normal to the bc plane": "over 50"}, "hole_density_of_states_mass_mₑ": 9.9, "effective_density_of_valence_states_at_300_K_per_cm3": 7.8e+20, "distance_to_the_next_valence_band_of_its_spin_eV": 0.0}, "structure": {"cell": {"a": 8.669, "b": 10.935, "c": 10.035, "beta": 107.72}, "sites": [["Na", "4e", -0.0007, 0.2322, 0.1274], ["Na", "4e", 0.067, 0.0261, 0.644], ["Na", "4e", 0.1608, 0.5045, 0.4847], ["Na", "4e", 0.2131, 0.2496, 0.9295], ["Na", "4e", 0.2426, 0.5521, 0.7905], ["Na", "4e", 0.3824, 0.025, 0.579], ["Na", "4e", 0.3955, 0.7404, 0.468], ["Na", "4e", 0.4126, 0.0367, 0.8563], ["Fe", "4e", 0.1926, 0.7177, 0.1538], ["Fe", "4e", 0.4067, 0.204, 0.2261], ["O", "4e", 0.0413, 0.6502, 0.6063], ["O", "4e", 0.1726, 0.6153, 0.9965], ["O", "4e", 0.1793, 0.619, 0.3028], ["O", "4e", 0.2467, 0.1746, 0.6824], ["O", "4e", 0.3939, 0.1105, 0.0658], ["O", "4e", 0.3973, 0.6985, 0.7173], ["O", "4e", 0.3971, 0.1119, 0.3811]], "relaxed_in": "r²SCAN+U (U = 2.5 eV on Fe)", "starting_structure": "a measured one from the Crystallography Open Database"}, "ground_state": {"method": "r²SCAN+U", "program": "dft", "energy_above_hull_meV_per_atom": 0, "magnetic_order": "antiferromagnetic"}, "notes_on_the_results": {"notes": ["Holes: 8.00 mₑ along c, 44.1 along b and over 2200 normal to the bc plane, with a harmonic mean of 20.3. Their density-of-states mass, with all bands and valleys, is 9.86 mₑ. At the edge's own wavevector, the next band of its spin lies 0.03 eV lower. Among the states within 0.1 eV of the edge, that vertical distance falls to zero.", "The magnetic cell is twice as large as the crystal's primitive cell. That folds the bands, so the next band can be the same one, brought from another wavevector."], "on_the_method": {"known_error": "We have no test on magnets or on bands as narrow as its holes', whose masses depend strongly on the functional and the U, and whose real carriers often hop as small polarons."}}, "run_times": {"this_property": ["r²SCAN+U single point with band energies, 12 runs (136 atoms, 24 k-points, spin-polarised): from 1.7 min (bands at 16 k-points) to 40 min (bands at 108 k-points) on 16 vCPUs, summing to 3.3 h.", "BoltzTraP2, band interpolation and Boltzmann transport (136 atoms, 44 bands, 294 irreducible k-points): 11 s on 4 vCPUs (AMD EPYC).", "Together these used 53 vCPU-hours."]}}